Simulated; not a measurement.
{"formula": "Sc2O3", "space_group": "Ia-3", "property": "point defect", "of": {"defect": "interstitial Ta"}, "method": {"name": "r²SCAN supercell at one k-point, searched from several starting structures in PBEsol, relaxed in VASP, given its energies by single points in our DFT code, corrected for its size, and set against HSE06's band edges, with VASP's changes of energy in a larger supercell of 160 atoms", "program": "VASP 6.6.1 for the supercells' structures, with our DFT code for their energies, our DFT code for the band edges and the permittivity, and pydefect 0.10.1 for the correction", "known_error": "Twenty-nine levels of Ti to Cu, nearly all in tetrahedral semiconductors, were 0.2 eV from measured ones on average, but both in gaps of over 3.5 eV were 0.8 too high; formation energies were 0.5 eV off for Schottky and Frenkel pairs, nearly all in halides, and a like calculation of neutral oxygen vacancies was 0.8 eV off; those tests had no larger supercell and no 4d or 5d guest. All those tests but the oxygen vacancies' had VASP's energies for the supercells, and not our DFT code's. The cells weren't relaxed again in our DFT code, which would usually change the energies only slightly. A capture's relaxation and emission peak are more sensitive to that."}, "notes": ["Spin–orbit coupling is left out, though it is strong in the 5d shell of Ta, so any level or spin that involves that shell is less sure.", "The remaining notes are on the crystal's structure and ground state.", "The gap in r²SCAN is typically 20 to 30% too narrow, by our tests."], "caution": "Some of these results are doubtful; see the notes after them.", "structure": {"cell": {"a": 9.836}, "sites": [["Sc", "8a", 0, 0, 0], ["Sc", "24d", 0.2859, 0, 0.25], ["O", "48e", 0.0955, 0.1415, 0.6312]], "relaxed_in": "r²SCAN", "starting_structure": "a measured one from the Crystallography Open Database"}, "values": {"host_band_gap_eV": 5.7, "stable_charges": [5, 4, 3, 2, 1, 0, -1], "transition_levels": [{"charges": "+5/+4", "above_valence_band_eV": 2.62, "below_conduction_band_eV": 3.08}, {"charges": "+4/+3", "above_valence_band_eV": 3.25, "below_conduction_band_eV": 2.45}, {"charges": "+3/+2", "above_valence_band_eV": 3.4, "below_conduction_band_eV": 2.3}, {"charges": "+2/+1", "above_valence_band_eV": 3.74, "below_conduction_band_eV": 1.95}, {"charges": "+1/0", "above_valence_band_eV": 4.15, "below_conduction_band_eV": 1.55}, {"charges": "0/-1", "above_valence_band_eV": 4.91, "below_conduction_band_eV": 0.78}], "formation_energy_with_fermi_level_at_valence_band_top_eV": {"+5": -11.21, "+4": -8.59, "+3": -5.34, "+2": -1.95, "+1": 1.79, "0": 5.94, "-1": 10.85}, "formation_energy_with_fermi_level_in_mid_gap_eV": 2.8, "growth_for_these_energies": {"favours_the_defect": "most", "chemical_potentials_from_elements_at_0_K_eV": {"Ta": 0.0}, "in_equilibrium_with": ["elemental Ta"]}, "unpaired_electrons": {"+5": 0, "+4": 1, "+3": 2, "+2": 3, "+1": 0, "0": 1, "-1": 0}, "capture_of_a_carrier": {"charge_before": 5, "captures": "electron", "zero_phonon_line_eV": 3.08, "relaxation_energy_eV": 0.96, "mean_phonon_energy_meV": 62, "huang_rhys_factor": 15.5, "classical_barrier_to_nonradiative_capture_eV": 1.17, "emission_peak_if_radiative_eV": 2.12, "emission_width_at_300_K_eV": 0.63}}, "ground_state": {"method": "r²SCAN", "program": "our DFT code", "energy_above_hull_meV_per_atom": 0, "magnetic_order": "none"}, "notes_on_the_results": {"notes": ["Charges from +5 to −1 were calculated, in a supercell of 80 atoms whose images lie 9.8 Å apart. There, at one mean-value k-point, away from Γ, VASP relaxed 25 defect structures with PBEsol, and then, with r²SCAN, the best at each charge that the defect held. A relaxation stops, often at its first step in the second functional, once it is predicted to gain under 4 meV more in the first or 8 meV in the second, and that gain is counted. One that runs out of steps may have up to 50 meV left. The size correction (after Kumagai and Oba) uses a static permittivity of 15.6.", "Aligned by the mean electrostatic potential, HSE06's valence-band top lies 0.68 eV below r²SCAN's, and its conduction-band bottom 0.57 eV above r²SCAN's, whose gap is 4.45 eV with the supercell's settings. Unless it is said below, a deep level stays put while those edges move, so its depth changes by that edge's shift.", "The formation energies and levels are from single points in our DFT code with r²SCAN, at the same k-point, on the structures that VASP relaxed: the perfect cell's and the defect's at charges of +5, +4, +3, +2, +1, 0 and −1. The elements' energies are our DFT code's too, as the chemical potentials are. The structures, the spins, the orbitals that decide which states count, the changes in the larger supercell and the relaxation that follows a capture are VASP's. So are r²SCAN's own gap and band edges above.", "With r²SCAN, VASP also relaxed the states that are stable or nearly so in a larger supercell, of 160 atoms whose images lie 13.9 Å apart, and corrected them likewise. That changed their energies by −0.09 eV at +5, −0.08 eV at +4, −0.06 eV at +3, −0.06 eV at +2, −0.03 eV at +1, −0.03 eV at 0 and −0.04 eV at −1. The results include those changes, while the structures, the relaxation that follows a capture and any other state's energy are the first cell's. Counting from the valence-band top, the first cell alone gave (+5/+4) at 2.61 eV; (+4/+3) at 3.23 eV; (+3/+2) at 3.39 eV; (+2/+1) at 3.72 eV; (+1/0) at 4.15 eV; (0/−1) at 4.92 eV.", "At a charge of +3, with two unpaired electrons and 57% of the atoms' spin on one Ta, it has 6 O at 2.05 to 2.18 Å. At a charge of +2, with three unpaired electrons and 57% of the atoms' spin on one Ta, it has 6 O at 2.13 to 2.19 Å and 1 Sc at 2.59 Å. At a charge of +4, with one unpaired electron and 84% of the atoms' spin on one Ta and one Sc, it has 6 O at 2.00 to 2.11 Å, and one Sc atom has moved 0.7 Å away from it. At a charge of +1, it has 6 O at 2.15 Å. At a charge of +5, it has 6 O at 1.96 to 2.04 Å, and one Sc atom has moved 0.8 Å away from it.", "At a charge of +5 the defect can capture an electron from the conduction-band bottom, which frees 3.08 eV. The atoms then move, by 1.8 amu^½ Å in mass-weighted distance, and give 0.96 eV to phonons, so the emission peaks at 2.12 eV. Of that relaxation, 0.32 eV is the correction for the cell's size, mostly for the ions' polarisation beyond it. The motion and its forces are only those within the cell. By the forces that set off that motion, the phonons' mean energy is 62 meV, and so the Huang–Rhys factor is 15. That makes the band 0.58 eV wide at half its height in the cold, and 0.63 eV at 300 K. The two states' parabolas cross 1.2 eV up, which is the classical barrier to capture without light. Any error in HSE06's gap passes into these energies. Stiff modes rule the phonons' mean energy, so the Huang–Rhys factor is a lower bound. This isn't the light of a transition within Ta's own d or f shells, which wasn't calculated. In our tests in GaN, this method's emission peaks were 0.15 to 0.9 eV too low.", "Where Ta has a partly filled d or f shell, its levels are less sure, since r²SCAN misplaces such a shell. At a charge of +5 the correction for the cell's size is 3.8 eV. It takes the charge as a point, and hasn't been tested here at so high a charge, so what rests on that state is less sure than usual.", "With the Fermi level less than 2.24 eV above the valence-band top its energy is below zero, so it would form until it had pushed the Fermi level back.", "The size correction reaches 3.8 eV in the first supercell, so the energy at a charge of +5, +4 and +3 is less sure. The charge +3 is stable by only 0.07 eV, which is within this method's error, so it may not be stable at all. Its structure at a charge of 0 and −1 isn't described here, and may differ by bonds that are broken or made. Each charge's spin was chosen at a k-point that splits degenerate levels, and in PBEsol unless another came close there, so a higher one may be the true one. Only its likeliest places were calculated, so a lower one may have been missed. Only the nearest neighbours are listed, so longer bonds may be left out. HSE06 often makes so wide a gap too narrow, by a few tenths of an eV or, in the widest, by over 2 eV, so levels may lie further from one edge or both than is given, and one just inside the true gap may be missed. The edges' error also passes into the formation energies of charged states, and of those with a shallow or localised carrier.", "The remaining notes are on the crystal's structure and ground state.", "Only estimates put some other structures of this formula higher, so one may still be lower. They rest partly on a stored DFT result in ABINIT's r²SCAN, shifted by a fit to the scale of our DFT code's r²SCAN, and partly on a structure that a learned potential relaxed, and DFT didn't."]}, "run_times": {"this_property": ["Our DFT code, r²SCAN single point, 9 runs: from 9 s (40 atoms, 3×3×3 k-mesh) to 1.7 min (81 atoms, 1 k-point, spin-polarised, charged cell) on 4 vCPUs, summing to 8.9 min.", "Our DFT code, HSE06 single point with band energies (40 atoms, 3×3×3 k-mesh, bands at 3 k-points): 2.1 min on 16 vCPUs (AMD EPYC).", "Our DFT code, r²SCAN single point with band energies (40 atoms, 4×4×4 k-mesh, bands at 4 k-points): 6 s on 16 vCPUs (AMD EPYC).", "Our DFT code, r²SCAN DFPT Γ-point phonons, permittivity and Born charges with their ground state (40 atoms, 3×3×3 k-mesh, further k-points of its own for the field's response): 77 s on 16 vCPUs (AMD EPYC).", "pydefect, finite-size charge corrections, 40 runs: 2 to 4 s each on 4 vCPUs, summing to 96 s.", "Its runs, timed or not, include those on the perfect crystal, and any on an element, but not those behind its hull of competing phases."]}}